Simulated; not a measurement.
{"title": "The residual resistivity of Al3Sc (L12) with Ru on sites of Al, 5.8 for each 100 of all its sites, which is 8% of its Al sites", "composition, at.%": {"Sc": 25.0, "Al": 69.2, "Ru": 5.8}, "the perfect crystal": "Al3Sc (L12), Pm-3m (221)", "series": ["The residual resistivity of Al3Sc (L12) with Ru on sites of Al", "The residual resistivity of Al3Sc (L12) with defects, about 6 for each 100 of all the crystal's sites", "The residual resistivity of aluminides with Ru on sites of Al, about 6 for each 100 of all the crystal's sites"], "method": "The Kubo–Greenwood formula, summed by our own script on the levels and velocities of plane-wave PAW DFT in VASP 6.6.1, in r²SCAN, PBEsol and LDA, all on structures that PBEsol relaxed at 400 eV on 2×2×2 k-points. Each method has one self-consistent run on each cell, on 8 other inequivalent k-points, at 400 eV, with a Gaussian smearing of 0.1 eV and the PBE PAW datasets Al, Sc_sv and Ru. The runs have no spin, and no moments were tried. A periodic cell conducts perfectly by itself, so each one's conductivity, as a mean over directions, was summed with an added scattering rate η of 0.1 to 0.5 eV (a Lorentzian's half width), and fitted to 1/(ρ + aη) + cη. The result is the cells' mean ρ, and the extrapolation is our own. The atoms are at rest, so it leaves out phonons, as well as grain boundaries, surfaces, spin–orbit coupling and localisation beyond the cell.", "structures found by": "Three supercells of different shapes each had 52 Sc and 156 Al sites. In each, 12 random Al atoms were replaced by Ru. Each cell was shaken and relaxed on the learned potential PET-MAD, and PBEsol then relaxed its atoms and its cell. The disorder is frozen in, and wasn't annealed. We didn't calculate whether the crystal would hold so much, or would hold it in this form, so a real film may instead have other defects, clusters or a second phase.", "our tests": "We compared about 680 of our results with about 3 defects for each 100 sites, in PBEsol, with the dilute limit by another method and program, which they needn't match exactly. In hosts with ample carriers, about 530 defects with no spin gave a median of 0.99 times that limit, with four fifths between 0.78 and 1.22 times, and all between 0.3 and 2.5. Another 70 weak scatterers, whose limit is under 5 µΩ·cm, gave 0.8 to 2.3 times, and 34 that were run with spin 0.2 to 1.9. In semimetals and other hosts with few carriers, 46 gave 0.1 to 3.3 times. That leaves out the cases that we call unresolved and ten whose guests lay in another place, and no larger amount was compared. The functionals share these errors, so their spread is no bound on them.", "lab check": "This method narrowly passed its lab check on crystals. r²SCAN (or PBEsol, for three with moments) was off by a factor of 1.32 on average, where our limit for passing is 1.35, against the measured residual resistivities of 21 crystals with 2 to 26% of vacancies or solutes. It gave 0.6 to 1.3 times the measured value, but 3.5 times for one nitride whose perfect crystal is unstable. It put in the right order all ten pairs that differ only in amount, and whose measured values differ by over 20%. None had interstitials or exchanged atoms, and none was of NiAl, TiN, Ru, Mo, Rh or Ir.", "results": {"r²SCAN": {"the residual resistivity, in µΩ·cm": 114, "the same from each cell alone, µΩ·cm": [126, 106, 112], "the same from η of 0.2 to 0.6 eV, µΩ·cm": 115, "the same for the perfect crystal, which should give zero, µΩ·cm": 0.2, "states at the Fermi level, per eV and atom": 0.39, "the perfect crystal's states there": 0.29}, "PBEsol": {"the residual resistivity, in µΩ·cm": 114, "the same from each cell alone, µΩ·cm": [124, 106, 111], "the same from η of 0.2 to 0.6 eV, µΩ·cm": 115, "the same for the perfect crystal, which should give zero, µΩ·cm": 0.3, "states at the Fermi level, per eV and atom": 0.42, "the perfect crystal's states there": 0.31}, "LDA": {"the residual resistivity, in µΩ·cm": 114, "the same from each cell alone, µΩ·cm": [124, 107, 111], "the same from η of 0.2 to 0.6 eV, µΩ·cm": 115, "the same for the perfect crystal, which should give zero, µΩ·cm": 0.3, "states at the Fermi level, per eV and atom": 0.42, "the perfect crystal's states there": 0.31}}, "the methods' range, as % of their mean": 0, "the resistivity over the number of defects for each 100 of all the sites, µΩ·cm": {"r²SCAN": 20, "PBEsol": 20, "LDA": 20}, "each element's rough share of the states at the Fermi level within the atoms' spheres, in r²SCAN, %": {"Sc": 50, "Al": 21, "Ru": 29}, "the relaxed cells, in PBEsol": {"density, g/cm³": 3.55, "the perfect crystal's density, g/cm³": 3.09, "swelling over the perfect crystal with as many sites, % by volume (unsure by 0.5 points or more)": -1.3, "the largest principal strain of any cell against the perfect crystal, at equal volumes, % (unsure by up to 2 points)": 0.1, "rms move of the atoms from their sites, Å": 0.09, "shortest and typical distance from an atom of the first element to the nearest of the second, Å": {"Ru–Ru": [2.95, 3.35], "Ru–Sc": [2.77, 2.84], "Ru–Al": [2.59, 2.68], "Sc–Sc": [3.9, 4.03], "Sc–Al": [2.75, 2.83], "Al–Al": [2.65, 2.81]}}, "the first cell": {"vectors, Å": [[-0.011, 8.137, -12.177], [-0.002, 12.188, 8.106], [16.226, -0.008, 0.009]], "atoms, Å": [["Al", 0.0, 10.18, -10.15], ["Al", 2.02, 8.18, -10.16], ["Al", 2.04, 2.11, -0.09], ["Al", 0.09, 6.03, -2.04], ["Al", 2.04, 6.02, -3.95], ["Al", 16.19, 6.11, 2.04], ["Al", 2.03, 4.08, 2.04], ["Al", 2.05, 6.02, -0.11], ["Al", 16.2, 10.15, -6.08], ["Al", 2.03, 8.14, -6.1], ["Al", 2.01, 10.18, -8.11], ["Al", 16.21, 10.16, -2.02], ["Al", 2.04, 8.13, -2.04], ["Al", 2.04, 10.17, -4.07], ["Al", 16.18, 10.16, 2.09], ["Al", 1.99, 8.13, 2.02], ["Al", 2.02, 10.17, 0.01], ["Al", 16.02, 10.11, 6.05], ["Al", 2.0, 16.23, -6.09], ["Al", 2.03, 10.15, 4.04], ["Al", 15.97, 14.27, -6.01], ["Al", 2.01, 12.24, -6.08], ["Al", 2.0, 6.11, 4.06], ["Al", 16.16, 14.26, -2.08], ["Al", 2.09, 12.23, -2.03], ["Al", 2.1, 14.3, -3.78], ["Al", 0.03, 14.22, 2.01], ["Al", 2.02, 12.19, 2.03], ["Al", 2.07, 14.31, -0.3], ["Al", 0.09, 2.12, -2.02], ["Al", 2.02, 12.15, 6.1], ["Al", 2.04, 14.29, 4.17], ["Al", 0.04, 18.22, -2.05], ["Al", 1.98, 18.23, -3.99], ["Al", 0.04, 6.09, -6.1], ["Al", 2.02, 16.24, 2.0], ["Al", 2.0, 6.04, -8.23], ["Al", 4.13, 10.16, -10.08], ["Al", 6.07, 8.24, -10.08], ["Al", 6.15, 2.08, -0.28], ["Al", 4.06, 5.99, -2.02], ["Al", 6.06, 6.06, -3.96], ["Al", 4.17, 6.16, 2.01], ["Al", 6.09, 3.94, 2.14], ["Al", 6.06, 6.12, -0.03], ["Al", 4.14, 10.17, -6.18], ["Al", 6.07, 8.22, -6.18], ["Al", 4.06, 10.15, -2.03], ["Al", 6.05, 8.13, -2.05], ["Al", 6.07, 10.17, -4.05], ["Al", 4.14, 10.09, 2.03], ["Al", 6.07, 10.11, 0.08], ["Al", 4.06, 10.15, 6.1], ["Al", 6.07, 16.25, -6.07], ["Al", 6.08, 10.08, 3.97], ["Al", 4.07, 14.24, -6.1], ["Al", 6.08, 12.12, -6.19], ["Al", 6.08, 6.18, 3.97], ["Al", 6.02, 12.28, -2.03], ["Al", 6.02, 14.22, -3.98], ["Al", 4.02, 14.22, 2.04], ["Al", 6.07, 12.24, 2.03], ["Al", 6.02, 14.22, -0.1], ["Al", 4.0, 2.15, -2.02], ["Al", 6.13, 12.18, 6.08], ["Al", 6.14, 14.28, 4.36], ["Al", 3.95, 18.24, -2.05], ["Al", 6.02, 16.15, -2.04], ["Al", 6.06, 18.29, -4.02], ["Al", 4.06, 6.09, -6.1], ["Al", 6.08, 16.21, 1.99], ["Al", 6.07, 6.07, -8.17], ["Al", 8.0, 10.16, -10.06], ["Al", 10.13, 8.13, -10.15], ["Al", 10.06, 2.02, -0.09], ["Al", 7.99, 6.05, -2.02], ["Al", 10.06, 3.96, -2.03], ["Al", 10.18, 6.08, -4.12], ["Al", 7.98, 6.16, 2.01], ["Al", 10.12, 4.03, 2.01], ["Al", 10.11, 6.09, 0.01], ["Al", 8.01, 10.16, -6.19], ["Al", 10.2, 8.03, -6.09], ["Al", 10.14, 10.15, -8.1], ["Al", 8.07, 10.17, -2.02], ["Al", 10.11, 8.12, -2.03], ["Al", 10.11, 10.15, -4.1], ["Al", 8.0, 10.08, 2.03], ["Al", 10.23, 8.23, 2.03], ["Al", 10.18, 10.16, 0.1], ["Al", 8.1, 10.13, 6.07], ["Al", 10.16, 16.28, -6.11], ["Al", 10.2, 10.16, 3.97], ["Al", 8.06, 14.23, -6.09], ["Al", 10.15, 12.21, -6.11], ["Al", 10.18, 6.13, 4.04], ["Al", 8.13, 14.22, -2.04], ["Al", 10.14, 12.19, -2.02], ["Al", 10.15, 14.23, -4.08], ["Al", 8.11, 14.22, 2.02], ["Al", 10.18, 12.1, 2.04], ["Al", 10.14, 14.21, 0.02], ["Al", 10.09, 12.25, 6.07], ["Al", 10.07, 14.2, 4.12], ["Al", 8.11, 18.27, -2.03], ["Al", 10.16, 16.24, -2.04], ["Al", 10.17, 18.3, -4.12], ["Al", 8.05, 6.09, -6.07], ["Al", 10.21, 4.14, -6.06], ["Al", 10.23, 6.08, -8.01], ["Al", 12.15, 10.16, -10.16], ["Al", 14.2, 8.11, -10.14], ["Al", 14.21, 2.03, 0.0], ["Al", 12.13, 6.08, -2.01], ["Al", 14.19, 4.08, -2.03], ["Al", 14.13, 6.09, -4.13], ["Al", 12.2, 6.11, 2.04], ["Al", 14.19, 4.05, 2.04], ["Al", 14.2, 6.11, 0.01], ["Al", 12.17, 10.16, -6.1], ["Al", 14.11, 8.02, -6.08], ["Al", 14.18, 10.16, -8.11], ["Al", 12.17, 10.16, -2.05], ["Al", 14.2, 8.1, -2.04], ["Al", 14.19, 10.13, -4.08], ["Al", 14.13, 8.4, 2.07], ["Al", 14.14, 10.17, 0.02], ["Al", 12.45, 10.1, 6.05], ["Al", 12.42, 14.29, -6.01], ["Al", 14.18, 12.22, -6.02], ["Al", 14.18, 14.27, -8.08], ["Al", 12.25, 14.21, -2.1], ["Al", 14.2, 12.26, -2.07], ["Al", 12.15, 14.2, 2.06], ["Al", 14.13, 11.96, 2.07], ["Al", 14.2, 14.2, 0.06], ["Al", 12.19, 2.01, -2.02], ["Al", 14.23, 12.17, 6.04], ["Al", 14.21, 14.23, 4.04], ["Al", 12.19, 18.27, -2.05], ["Al", 14.17, 16.15, -2.07], ["Al", 14.21, 18.25, -4.07], ["Al", 14.11, 4.17, -6.07], ["Al", 14.12, 6.09, -8.03], ["Sc", 0.01, 0.02, 0.01], ["Sc", 16.21, 4.07, -4.08], ["Sc", 16.21, 4.07, 0.03], ["Sc", 16.21, 8.12, -8.11], ["Sc", 0.01, 8.12, -4.07], ["Sc", 16.22, 8.13, -0.01], ["Sc", 16.15, 8.13, 4.09], ["Sc", 16.2, 12.2, -8.09], ["Sc", 0.01, 12.19, -4.06], ["Sc", 0.01, 12.2, 0.0], ["Sc", 0.01, 12.21, 4.05], ["Sc", 16.17, 16.23, -4.07], ["Sc", 16.19, 16.23, 0.0], ["Sc", 4.06, 0.01, 0.0], ["Sc", 4.09, 4.06, -4.06], ["Sc", 4.12, 4.05, 0.02], ["Sc", 4.02, 8.11, -8.13], ["Sc", 4.05, 8.13, -4.08], ["Sc", 4.03, 8.13, -0.02], ["Sc", 4.02, 8.12, 4.07], ["Sc", 4.02, 12.24, -8.12], ["Sc", 4.05, 12.2, -4.09], ["Sc", 4.04, 12.2, 0.02], ["Sc", 4.05, 12.19, 4.07], ["Sc", 4.03, 16.26, -4.04], ["Sc", 4.04, 16.24, -0.03], ["Sc", 8.09, 20.3, -4.06], ["Sc", 8.09, 4.07, -4.05], ["Sc", 8.07, 4.06, -0.01], ["Sc", 8.13, 8.08, -8.11], ["Sc", 8.09, 8.13, -4.07], ["Sc", 8.1, 8.13, -0.02], ["Sc", 8.14, 8.12, 4.06], ["Sc", 8.14, 12.24, -8.12], ["Sc", 8.11, 12.19, -4.08], ["Sc", 8.1, 12.19, 0.01], ["Sc", 8.08, 12.17, 4.04], ["Sc", 8.12, 16.26, -4.06], ["Sc", 8.13, 16.24, -0.01], ["Sc", 12.19, 0.0, 0.0], ["Sc", 12.16, 4.04, -4.02], ["Sc", 12.15, 4.06, 0.01], ["Sc", 12.17, 8.14, -8.15], ["Sc", 12.15, 8.13, -4.04], ["Sc", 12.17, 8.11, -0.02], ["Sc", 12.26, 8.19, 4.08], ["Sc", 12.16, 12.2, -8.12], ["Sc", 12.14, 12.17, -4.07], ["Sc", 12.16, 12.2, 0.01], ["Sc", 12.2, 12.14, 4.07], ["Sc", 12.2, 16.26, -4.08], ["Sc", 12.17, 16.21, -0.01], ["Ru", 2.03, 4.06, -2.03], ["Ru", 1.97, 16.31, -2.05], ["Ru", 6.05, 4.13, -2.01], ["Ru", 6.07, 10.16, -8.11], ["Ru", 6.06, 8.12, 2.03], ["Ru", 4.11, 14.2, -2.03], ["Ru", 8.17, 2.0, -2.03], ["Ru", 12.12, 10.16, 1.97], ["Ru", 14.21, 16.26, -6.05], ["Ru", 14.25, 10.22, 4.05], ["Ru", 14.2, 14.14, -3.99], ["Ru", 12.16, 6.09, -6.06]]}, "run_times": ["relaxations with the learned potential PET-MAD, and not DFT, 4 runs (208 atoms): 36 to 47 s each on 4 vCPUs (AMD EPYC).", "PBEsol relaxation, in VASP, 4 runs (208 atoms): 578 to 2,514 s each on 32 vCPUs (AMD EPYC).", "r²SCAN single point with optical matrix elements, in VASP, 6 runs (208 atoms): 1,644 to 4,294 s each on 32 vCPUs (AMD EPYC).", "PBEsol single point with optical matrix elements, in VASP, 6 runs (208 atoms): 1,026 to 2,908 s each on 32 vCPUs (AMD EPYC, Intel Xeon).", "LDA single point with optical matrix elements, in VASP, 6 runs (208 atoms): 1,323 to 2,129 s each on 32 vCPUs (AMD EPYC, Intel Xeon)."]}